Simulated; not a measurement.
{"formula": "MgCdTe2", "space_group": "Pmn2_1", "property": "surface energy and band edges", "of": {"face": "(1 0 0)", "termination": "MgCdTe2, with MgCdTe2 at 2.29 Å beneath it as cut"}, "method": {"name": "r²SCAN+rVV10 on a slab, with HSE06 for the band edges that are marked so", "program": "dft", "known_error": "In our tests on ten faces, ionisation energies were on average 0.4 eV off in HSE06 and 0.8 in r²SCAN, and up to 1.1 and 1.7 too low (MgO), and seven faces' affinities 0.3 and 0.4 eV off on average, and up to 0.9 and 1.2; the surface energy is untested."}, "notes": ["The cut breaks 3.4 Cd–Te (2.82 Å) and 3.4 Mg–Te (2.79 Å) bonds per nm², for the two new faces together.", "The slab is bare and stoichiometric. A learned potential (PET-OMat) chose its cut and starting positions, from which r²SCAN+rVV10 relaxed it, with its middle held. A reconstruction may have been missed.", "The remaining notes are on the crystal's structure and ground state.", "The gap in r²SCAN+rVV10 is typically 20 to 30% too narrow, by our tests.", "With spin–orbit coupling a gap in r²SCAN+rVV10 is usually too narrow, so it needn't be nearer the real one than the gap without."], "values": {"surface_energy_J_per_m2": 0.39, "ionisation_energy_eV": 5.74, "electron_affinity_eV": 3.73, "ionisation_energy_hse06_eV": 5.96, "electron_affinity_hse06_eV": 3.61, "gap_at_face_eV": 2.01, "tensile_surface_stress_averaged_over_directions_N_per_m": 0.3, "outer_atoms_move_out_from_slab_middle_A": {"Mg": -0.55, "Cd": -0.55, "Te": 0.21}}, "structure": {"cell": {"a": 4.587, "b": 7.908, "c": 7.498}, "sites": [["Mg", "2a", 0, 0.0815, 0], ["Cd", "2a", 0, 0.4142, 0.4996], ["Te", "2a", 0, 0.0777, 0.372], ["Te", "2a", 0, 0.4134, 0.8768]], "relaxed_in": "r²SCAN+rVV10", "starting_structure": "a calculated one from the Alexandria database", "slab": {"atoms": 40, "thickness_A": 22.9, "surface_cell": {"a": 7.5, "b": 7.91, "gamma": 90.0}}}, "ground_state": {"method": "r²SCAN+rVV10", "program": "dft", "energy_above_hull_meV_per_atom": 3, "magnetic_order": "none"}, "notes_on_the_results": {"notes": ["The values leave out spin–orbit coupling, which takes the crystal's gap from 2.01 to 1.79 eV, and can move both band edges."]}, "run_times": {"this_property": ["The learned potential PET-OMat, first guess at the structure, which DFT may not use (8 atoms): 7 s on 4 vCPUs (Intel Xeon).", "The learned potential PET-OMat, screening and relaxations of candidate slabs, 4 runs (at most 128 atoms): from 20 s (1 face) to 2.9 min (13 faces) on 16 vCPUs (Intel Xeon), summing to 4.3 min.", "r²SCAN+rVV10 relaxation in a fixed cell, 6 runs (cell with vacuum): from 22 s (16 atoms, 12 k-points, 5 steps) to 46 s (40 atoms, 6 k-points, 5 steps) on 16 vCPUs (AMD EPYC), summing to 3.5 min.", "r²SCAN+rVV10 single point, 6 runs (cell with vacuum): from 17 s (24 atoms, 15 k-points) to 29 s (40 atoms, 9 k-points) on 16 vCPUs (AMD EPYC), summing to 2.2 min.", "r²SCAN+rVV10 single point, 7 runs: from 12 s (8 atoms, 54 k-points) to 38 s (24 atoms, 4 k-points, cell with vacuum) on 4 vCPUs (AMD EPYC), summing to 2.8 min.", "r²SCAN+rVV10 single point with band energies, 3 runs (cell with vacuum): from 41 s (24 atoms, 15 k-points, bands at 22 k-points) to 1.9 min (40 atoms, 9 k-points, bands at 16 k-points) on 16 vCPUs (AMD EPYC), summing to 4.0 min.", "r²SCAN+rVV10 single point with band energies (8 atoms, 45 k-points, bands at 1 k-point): 11 s on 4 vCPUs (AMD EPYC).", "HSE06 single point with band energies (8 atoms, 45 k-points, bands at 2 k-points): 30 s on 16 vCPUs (AMD EPYC).", "HSE06 single point, 3 runs (cell with vacuum): from 6.3 min (16 atoms, 6 k-points) to 15 min (24 atoms, 4 k-points) on 16 vCPUs (AMD EPYC), summing to 33 min.", "Together these used 13 vCPU-hours.", "These runs were for 3 cuts of its faces together."]}}